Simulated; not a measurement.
{"step": "Al(N(CH3)2)2(dmap)* → Al(N(CH3)2)(dmap)* + N(CH3)2*", "abbreviations": {"dmap": "1-dimethylamino-2-propoxide, C5H12NO"}, "face": "Ni₂Al₃(10-11)", "about": "Part of a network of reactions for the thermal atomic layer deposition of Ni2Al3 on itself. The slab was cut from the crystal at rev-vdW-DF2's lattice (a = 4.023, c = 4.895 Å), and is 8.5 Å thick, with its lowest 56% of atoms held and Al outermost. In rev-vdW-DF2 it had the lowest surface energy of 27 endings of 9 low-index faces that aren't polar, each in its smallest cell, at chemical potentials midway between those of the film's equilibria with its two neighbouring solids. In rev-vdW-DF2's tests of this slab with Cl, CO and an adatom, a finer k-mesh than the energies' moved an energy of adsorption by up to 0.01 eV (0.9%), a wider cell (where the site was the same) by 0.01 eV (0.9%), and more held layers by 0.04 eV (2.9%), where the percentages are of those energies' mean size.", "method": "Plane-wave PAW DFT in our DFT code. rev-vdW-DF2 made the structures and vibrations, from starts that learned potentials proposed, and r²SCAN+rVV10, optB88-vdW and RPBE are single points on those structures. optB88-vdW is close kin to rev-vdW-DF2, so their agreement shows little, and RPBE has no dispersion, so it binds large fragments too weakly. A star marks what is adsorbed. Each fragment is alone in its cell on a clean face, where a film that grows is crowded and rough. Energies are electronic, with no zero-point energy unless they say so. The slab is Al96Ni48, with its lowest 80 atoms held, in a cell of 1.93 nm² by 27.5 Å, with a dipole correction. Its k-mesh is 2×2 shifted for structures and 3×3 for energies, which are extrapolated from a Gaussian smearing of 0.2 eV. Each energy had a search for lower electronic states. rev-vdW-DF2's also tested for a magnet, and the other methods have spin only where it found one. Wavenumbers are with the slab held still, so by the reduced mass the stretch of a bond to one of its atoms is too low, by up to about half where that atom is much the lighter. Reactants and products are each at their lowest found, and apart, from runs that aren't among those timed here. Free molecules and solids were relaxed in rev-vdW-DF2 too, in cells and meshes of their own, and each method has one cutoff for them and the slab. Atoms count as bonded within 1.22 times the sum of their covalent radii plus 0.1 Å, and hollows of different stacking aren't told apart.", "search": "The learned potential PET-MAD began 18 scans and 40 guesses with the bonds half made, and refined the lowest, which it also tried at 24 other places. Another learned potential climbed from 32 copies of the lowest tops. A second search began from a low pose of Al(N(CH3)2)2(dmap)* that DFT had relaxed, and DFT also tried pulling that apart. DFT tried 2 of the lowest paths, and a lower one may exist. Moves between sites and conformers are taken to be faster than the step. One calculator jumped between all these structures, which is the likely cause of any warning on its trajectory's energy.", "known_errors": ["Against 15 barriers of small molecules on Ru, Rh, Ir and NiAl, derived from measurements (three are those of functionals that match molecular beams, one of them RPBE), the mean absolute error was 0.41 eV (46% of the mean size) in rev-vdW-DF2, 0.50 (55%) in r²SCAN+rVV10, 0.35 (39%) in optB88-vdW and 0.16 (18%) in RPBE. On average rev-vdW-DF2 put the 7 from the gas 0.56 eV (77%) too low, the 5 splittings on the surface 0.29 eV (31%) too low and the 3 recombinations 0.28 eV (22%) too high. In rev-vdW-DF2, 29 differences between them of over 0.2 eV (0.87 on average) were 58% off, and 86% had the right sign. So rev-vdW-DF2 missed our pass mark (0.2 eV and 25%, with differences under 50% off and 85% right in sign). RPBE met it. Trends between faces are barely tested. No measured case had a halogen, a precursor or a large ligand, or was on Mo or a silicide.", "In all 26 whole reactions that were checked against tabulated enthalpies (of metal halides, carbonyls and RuO₄), all four methods put the way from the gaseous precursor to the film too far uphill, by a mean 1.6 to 1.9 eV a molecule (47% to 57% of the mean size). Their spread doesn't show this error, and how it's shared among the steps is unknown.", "A random 162 steps were searched again on PET-MAD alone, about three times as hard and from another seed. In rev-vdW-DF2 its top was over 0.1 eV lower (about 14% of a typical barrier) in 24, and that much higher in 11. Only 10 of the lower ones were converged saddles that lead to the products, and those were at most 0.5 eV lower.", "As a test of the program alone, VASP made r²SCAN+rVV10 single points on the same structures for 1099 steps of smaller fragments without spin. Its barriers differed from our DFT code's by a mean 0.004 eV (0.6% of their mean size), and by at most 0.03."], "outcome": "The top is a saddle that was converged on DFT's forces, with a negative curvature along its mode. DFT relaxations from its two sides gave the structures before and after it. Those could stop at 0.05 eV/Å, so either may be a shelf and no true minimum.", "top_above_the_reactants_eV": {"rev-vdW-DF2": 1.05, "r²SCAN+rVV10": 1.08, "optB88-vdW": 1.11, "RPBE": 1.21, "range": "0.16 eV, 14% of their mean size (0.06 eV without RPBE)"}, "top_above_the_free_molecule_eV": {"rev-vdW-DF2": -1.99, "r²SCAN+rVV10": -2.11, "optB88-vdW": -2.07, "RPBE": 0.13, "range": "2.24 eV, 142% of their mean size (0.12 eV without RPBE)", "signs": "differ, but only by RPBE's"}, "reaction_energy_eV": {"rev-vdW-DF2": -0.49, "r²SCAN+rVV10": -0.49, "optB88-vdW": -0.42, "RPBE": -0.66, "range": "0.24 eV, 47% of their mean size (0.07 eV without RPBE)", "signs": "agree"}, "rates": {"about": "By transition-state theory, at kT/h over the highest in free energy of the top and the two sides, with no tunnelling, diffusion or count of equivalent paths. Where two fragments meet, a constant is per site, and is to be multiplied by both coverages. The adsorbate's atoms vibrate harmonically on a rigid slab, with imaginary modes and those under 50 cm⁻¹ raised to that, which understates the entropy of what is loosely bound.", "°C": [200, 300, 400], "forward": {"rev-vdW-DF2_zero_point_change_to_the_top_eV": -0.02, "rev-vdW-DF2_prefactor_over_the_top_at_300_°C_per_s": "2.4e+12", "log10_rate_constant_per_s": {"rev-vdW-DF2": [1.4, 3.3, 4.7], "r²SCAN+rVV10": [1.1, 3.1, 4.5], "optB88-vdW": [0.8, 2.8, 4.3], "RPBE": [-0.3, 1.9, 3.5], "range": [1.7, 1.4, 1.2], "range_without_RPBE": [0.6, 0.5, 0.4]}}, "backward": {"rev-vdW-DF2_zero_point_change_to_the_top_eV": -0.03, "rev-vdW-DF2_prefactor_over_the_top_at_300_°C_per_s": "3.5e+12", "log10_rate_constant_per_s": {"rev-vdW-DF2": [-3.5, -0.7, 1.3], "r²SCAN+rVV10": [-3.8, -0.9, 1.1], "optB88-vdW": [-3.4, -0.6, 1.4], "RPBE": [-7.1, -3.7, -1.2], "range": [3.7, 3.1, 2.6], "range_without_RPBE": [0.4, 0.3, 0.3]}}, "from_the_gas": {"about": "Of an ideal gas that is trapped at every collision, and then either leaves or takes this step, on 15 sites a nm².", "collisions_per_site_and_s_at_10_Pa": [5500.0, 5000.0, 4600.0], "log10_chance_per_collision": {"rev-vdW-DF2": [0.0, 0.0, 0.0], "r²SCAN+rVV10": [0.0, 0.0, 0.0], "optB88-vdW": [0.0, 0.0, 0.0], "RPBE": [-10.2, -9.8, -9.5], "range": [10.2, 9.8, 9.5], "range_without_RPBE": [0.0, 0.0, 0.0]}}}, "in_rev-vdW-DF2": {"apart": {"Al(N(CH3)2)2(dmap)*": "Al to 3 Al; O to 1 Al; N to 1 Al (×2)", "Al(N(CH3)2)(dmap)*": "Al to 3 Al; O to 1 Al; N to 1 Al", "N(CH3)2*": "N to 2 Al"}, "along_the_path": {"before": {"eV_against_the_top_on_the_structures_mesh": -0.42, "parting_Al1–N25_Å": 2.09, "bonded": "Al to 4 Al; O to 1 Al; N to 1 Al (×2)"}, "top": {"eV_against_the_top_on_the_structures_mesh": 0.0, "parting_Al1–N25_Å": 3.21, "bonded": "Al to 4 Al; O to 1 Al; N to 1 Al (×2)"}, "after": {"eV_against_the_top_on_the_structures_mesh": -0.47, "parting_Al1–N25_Å": 3.78, "bonded": "Al to 4 Al; O to 1 Al; N to 2 Al; N to 1 Al"}}, "at_the_top": {"bonds_to_the_slab_Å": {"Al1–Al(s)": [2.67, 2.75, 2.85, 3.06], "O8–Al(s)": [1.91], "N25–Al(s)": [1.94], "N34–Al(s)": [2.19]}, "own_bonds_Å": {"C2–C6": 1.52, "Al1–O8": 1.88, "C6–O8": 1.44, "C6–C9": 1.53, "Al1–N12": 2.13, "C9–N12": 1.49, "N12–C13": 1.49, "N12–C17": 1.48, "C21–N25": 1.46, "N25–C26": 1.45, "Al1–N34": 1.96, "C30–N34": 1.47, "N34–C35": 1.48}, "bader_charge_e": -1.6, "bader_charges_e": {"Al1": 1.2, "C2": 0.01, "C6": 0.48, "O8": -1.44, "C9": 0.29, "N12": -1.11, "C13": 0.27, "C17": 0.3, "C21": 0.32, "N25": -1.37, "C26": 0.33, "C30": 0.3, "N34": -1.47, "C35": 0.29}, "work_function_eV": {"clean": 3.88, "with_it": 2.54}, "largest_move_of_a_slab_atom_Å": 0.6, "wavenumbers_cm-1": "144i 55 64 75 92 110 112 133 147 157 161 170 184 186 201 207 229 237 240 248 252 260 263 287 291 296 313 325 347 379 386 397 423 478 485 488 519 523 587 814 845 897 900 914 923 978 1001 1020 1033 1044 1066 1066 1068 1081 1101 1105 1105 1123 1123 1163 1170 1201 1204 1224 1263 1291 1314 1348 1357 1373 1374 1389 1395 1398 1405 1409 1411 1416 1419 1423 1426 1430 1431 1433 1438 1443 1447 1454 1456 1464 2809 2817 2838 2853 2854 2860 2870 2906 2911 2920 2924 2926 2929 2931 2941 2995 2996 3001 3007 3013 3031 3048 3071 3074", "structure_Å": "Al1 0.00 0.00 2.13; C2 3.40 -2.07 3.29; H3 3.90 -2.48 2.40; H4 3.57 -2.77 4.12; H5 3.87 -1.11 3.53; C6 1.91 -1.91 3.05; H7 1.47 -2.89 2.76; O8 1.62 -0.95 2.02; C9 1.24 -1.37 4.31; H10 1.82 -0.49 4.65; H11 1.25 -2.12 5.12; N12 -0.15 -0.91 4.05; C13 -1.05 -2.10 3.99; H14 -0.97 -2.67 4.92; H15 -2.08 -1.76 3.85; H16 -0.78 -2.73 3.13; C17 -0.59 0.00 5.12; H18 -1.59 0.38 4.90; H19 -0.62 -0.52 6.09; H20 0.11 0.85 5.19; C21 -3.50 0.21 2.70; H22 -3.24 0.15 3.78; H23 -4.61 0.24 2.67; H24 -3.17 -0.72 2.21; N25 -2.90 1.37 2.06; C26 -3.27 2.55 2.84; H27 -4.37 2.67 2.90; H28 -2.88 3.48 2.38; H29 -2.87 2.50 3.88; C30 0.11 2.89 2.89; H31 -0.86 2.97 2.41; H32 0.67 3.83 2.71; H33 -0.03 2.80 3.98; N34 0.86 1.75 2.34; C35 2.20 1.78 2.97; H36 2.84 0.98 2.56; H37 2.69 2.75 2.76; H38 2.14 1.67 4.07; Al(s) -1.13 -1.20 0.02; Al(s) 0.91 1.84 0.16; Al(s) -2.03 1.42 0.33; Al(s) 1.64 -0.89 0.11"}}, "notes": ["Whatever has over nine atoms other than H is in a wider cell than the rest. Each energy is taken against its own cell's clean slab.", "No barrier was sought between the gas and its adsorbed state."], "run_times": ["a search for a fragment's poses with the learned potential PET-MAD (182 atoms): 1,606 s on 16 vCPUs (AMD EPYC).", "a search for a step's saddles with the learned potential PET-MAD, 2 runs (182 atoms): 1,890 to 1,930 s each on 16 vCPUs (Intel Xeon).", "rev-vdW-DF2 search for a saddle and its ends in our DFT code, with the learned potential PET-MAD choosing the steps, 3 runs (182 atoms): 1,213 to 2,746 s each on 16 vCPUs (AMD EPYC).", "rev-vdW-DF2 relaxation of a slab in our DFT code (144 atoms): 128 s on 16 vCPUs (Intel Xeon).", "rev-vdW-DF2 single point on a slab in our DFT code, with a search for lower electronic states, 2 runs (144 atoms): 99 to 707 s each on 16 vCPUs (AMD EPYC, Intel Xeon).", "r²SCAN+rVV10 single point on a slab in our DFT code, with a search for lower electronic states, 2 runs (144 to 182 atoms): 380 to 642 s each on 16 vCPUs (Intel Xeon).", "optB88-vdW single point on a slab in our DFT code, with a search for lower electronic states, 2 runs (144 to 182 atoms): 102 to 112 s each on 16 vCPUs (AMD EPYC).", "RPBE single point on a slab in our DFT code, with a search for lower electronic states, 2 runs (144 to 182 atoms): 76 to 133 s each on 16 vCPUs (AMD EPYC).", "searches for saddles and their ends with a learned potential, and not DFT (182 atoms): 14 s on one shared H100.", "a run of our DFT code that needed more memory (182 atoms): 590 s on 16 vCPUs (Intel Xeon).", "rev-vdW-DF2 single point on a slab in our DFT code, with a search for lower electronic states (182 atoms): 546 s on 32 vCPUs (Intel Xeon).", "rev-vdW-DF2 force constants of an adsorbate by finite differences in our DFT code, 7 runs (182 atoms): 1,120 to 2,841 s each on 16 vCPUs (AMD EPYC, Intel Xeon)."]}